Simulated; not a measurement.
{"formula": "NaBr·2H2O", "space_group": "P2_1/c", "property": "point defect", "of": {"defect": "interstitial O"}, "method": {"name": "r²SCAN+rVV10 supercell at one k-point, searched from several starting structures in PBEsol, corrected for its size, and set against HSE06's band edges", "program": "VASP 6.6.1, with our DFT code for the band edges and the permittivity, and pydefect 0.10.1 for the correction"}, "notes": ["Charges from +4 to −2 were calculated, in a supercell of 96 atoms whose images lie 10.3 Å apart. There, at one mean-value k-point, away from Γ, VASP relaxed 22 defect structures with PBEsol, and then, with r²SCAN+rVV10, the best at each charge that the defect held. A relaxation stops, often at its first step in the second functional, once it is predicted to gain under 4 meV more in the first or 8 meV in the second, and that gain is counted. One that runs out of steps may have up to 50 meV left. The size correction (after Kumagai and Oba) uses a static permittivity of 4.0 to 5.4 by axis.", "Each charge's spin was chosen at a k-point that splits degenerate levels, and in PBEsol unless another came close there, so a higher one may be the true one. Only its likeliest places were calculated, so a lower one may have been missed. Only the nearest neighbours are listed, so longer bonds may be left out.", "The remaining notes are on the crystal's structure and ground state.", "The gap in r²SCAN+rVV10 is typically 20 to 30% too narrow, by our tests."], "caution": "Some of these results are doubtful; see the notes after them.", "structure": {"cell": {"a": 6.553, "b": 10.271, "c": 6.637, "beta": 115.31}, "sites": [["Na", "4e", 0.0099, 0.1674, 0.4533], ["O", "4e", 0.2073, 0.6851, 0.8303], ["O", "4e", 0.2211, 0.0115, 0.7234], ["H", "4e", 0.2183, 0.5969, 0.7807], ["H", "4e", 0.2434, 0.0405, 0.8714], ["H", "4e", 0.3609, 0.7036, 0.9373], ["H", "4e", 0.3707, 0.5135, 0.2392], ["Br", "4e", 0.2948, 0.1195, 0.2182]], "relaxed_in": "r²SCAN+rVV10", "starting_structure": "a calculated one from the Materials Project"}, "values": {"stable_charges": null, "transition_levels": null, "formation_energy_with_fermi_level_at_valence_band_top_eV": null, "formation_energy_with_fermi_level_in_mid_gap_eV": null}, "ground_state": {"method": "r²SCAN+rVV10", "program": "our DFT code", "energy_above_hull_meV_per_atom": 0, "magnetic_order": "none"}, "notes_on_the_results": {"notes": ["The band edges are HSE06's, by our DFT code, 5.7 eV apart. Aligned by the mean electrostatic potential, HSE06's valence-band top lies 0.46 eV below r²SCAN+rVV10's, and its conduction-band bottom 0.32 eV above r²SCAN+rVV10's, whose gap is 4.96 eV with the supercell's settings. Unless it is said below, a deep level stays put while those edges move, so its depth changes by that edge's shift.", "The defect's levels aren't settled, since at a charge of +4 and +3 the whole cell rearranged. Started from the same rearrangement, the perfect supercell gains nothing that matters in PBEsol, so the rearrangement is the defect's own, and reaches too far for this cell.", "The study goes on without counting those runs of the defect, so none of the numbers below is settled. That leaves no calculated state at a charge of +4 and +3, though one there may be stable. It may lie far lower, so any formation energy below may be far too high, and any charge beyond those that were calculated is a guess. As the Fermi level rises through the gap, the defect's charge goes from +1 to 0, then −1, then −2. (+1/0) lies 0.69 eV above the valence-band top and 5.05 eV below the conduction-band bottom. (0/−1) lies 3.16 eV above the valence-band top and 2.58 eV below the conduction-band bottom. (−1/−2) lies 3.35 eV above the valence-band top and 2.39 eV below the conduction-band bottom.", "At a charge of −2, it has 2 H at 1.05 to 1.08 Å, and 3 H atoms have moved 0.9 to 1.1 Å towards it. At a charge of −1, with one unpaired electron and 68% of the atoms' spin on one O, it has 4 H at 1.45 to 1.61 Å, and 2 H atoms have moved 1.3 Å towards it. At a charge of 0, it has 2 H at 1.68 Å and 1 Br at 1.85 Å, and 2 H atoms have moved 0.6 to 0.8 Å off their sites. At a charge of +1, with one unpaired electron and 81% of the atoms' spin on one O and one Br, it has 1 Br at 1.74 Å and 1 H at 1.94 Å, and one Br atom has moved 1.1 Å away from it.", "Formation energy, not settled: 2.15 eV with the Fermi level in mid-gap (1.46 eV at the valence-band top and −2.82 eV at the conduction-band bottom), under the conditions of growth that favour the defect most, with a chemical potential, counted from the element at 0 K, of −1.23 eV for O, in equilibrium with Br₂ gas at 1000 K and 1 bar, solid NaBr from the Materials Project, solid H₂O from the Materials Project and solid Na₂(OH)₂·7H₂O from the Materials Project. Under the conditions that favour it least, it costs 0.55 eV more. Where the energy is below zero, the defect would form until it had moved the Fermi level.", "At a charge of −1 the defect can capture a hole from the valence-band top, which frees 3.16 eV. Its luminescence isn't settled, since its levels aren't, so these numbers are only for information. The atoms then rearrange, by 22.5 amu^½ Å in mass-weighted distance, and give 2.37 eV to phonons, so the emission peaks at 0.79 eV. Of that relaxation, 0.36 eV is the correction for the cell's size, mostly for the ions' polarisation beyond it. The motion and its forces are only those within the cell. An atom moves by 1.5 Å or more, so that distance is too long if a like site lies nearer. By the forces that set off that motion, the phonons' mean energy is 65 meV, and so the Huang–Rhys factor is 37. That makes the band 0.92 eV wide at half its height in the cold, and 1.00 eV at 300 K. The two states' parabolas cross 0.07 eV up, which is the classical barrier to capture without light. Any error in HSE06's gap passes into these energies.", "At a charge of +4, +3 and +2 at least one starting structure didn't settle, or rearranged the whole cell, and is left out.", "These further numbers aren't settled. States at a charge of +4 and +3 aren't counted, since the whole cell rearranged. If they are counted, then by r²SCAN+rVV10's own states, at +4, +3, +2, +1, 0, −1 and −2, the uncounted state at a charge of +4 misses being stable by 0.94 eV, and the uncounted state at a charge of +3 misses being stable by 0.40 eV."], "on_the_method": {"known_error": "This sort of defect wasn't checked systematically, but donors' levels deeper than 0.1 eV were 0.4 eV from measured ones on average, and anion vacancies' 0.6 eV; formation energies were 0.5 eV off for Schottky and Frenkel pairs, nearly all in halides, and a like calculation of neutral oxygen vacancies was 0.8 eV off."}}, "run_times": {"this_property": ["Our DFT code, r²SCAN single point (32 atoms, 24 k-points): 12 s on 4 vCPUs (AMD EPYC).", "Our DFT code, r²SCAN single point (32 atoms, 96 k-points): 10 s on 16 vCPUs (AMD EPYC).", "Our DFT code, r²SCAN single point with band energies, 3 runs (32 atoms, 24 k-points): from 6 s (bands at 20 k-points) to 9 s (bands at 86 k-points) on 16 vCPUs (AMD EPYC), summing to 23 s.", "Our DFT code, HSE06 single point with band energies (32 atoms, 20 k-points, bands at 2 k-points): 92 s on 16 vCPUs (Intel Xeon).", "Our DFT code, r²SCAN single point with band energies (32 atoms, 48 k-points, bands at 4 k-points): 5 s on 16 vCPUs (AMD EPYC).", "Our DFT code, r²SCAN DFPT Γ-point phonons, permittivity and Born charges with their ground state (32 atoms, 24 k-points, further k-points of its own for the field's response): 45 s on 16 vCPUs (Intel Xeon).", "pydefect, finite-size charge corrections, 26 runs: 2 to 3 s each on 4 vCPUs, summing to 57 s.", "Its runs, timed or not, include those on the perfect crystal, and any on an element, but not those behind its hull of competing phases."]}}